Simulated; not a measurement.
{"formula": "Bi2ZnZrO6", "space_group": "R3", "property": "doping limits", "method": {"name": "r²SCAN supercells of the charged native defects, at one k-point, corrected for their size, and set against HSE06's band edges", "program": "VASP 6.6.1, with our DFT code for the band edges and the permittivity, and pydefect 0.10.1 for the correction", "known_error": "Where two crystals' limits differed by 0.75 eV or more, the one with the lower value had reached the higher measured carrier density in 26 of 26 p-type pairs, mostly against three oxides, and 36 of 47 n-type ones, and in wide gaps the limits can be too hopeful by 0.7 eV or more."}, "notes": ["The limits are from vacancies of Bi, Zn, Zr and O; interstitial Bi, Zn, Zr and O; the antisites O on Zn, O on Zr, O on Bi, Zn on O, Zr on O, Zr on Zn, Zr on Bi, Bi on O, Bi on Zn, Bi on Zr, Zn on Zr and Zn on Bi. Net charges are in brackets, with any spin. With its electrons paired, each is taken at its usual charges, or, if it has none, at growing charges of both signs, up to one that is too great for it, and beyond 4 only as far as its ions' full charges lead. Unpaired electrons are tried where one of those states has a level for them. A listed state needn't be the defect's stable one anywhere in the gap, and at a high charge may include carriers that the host traps beside it. The supercell has 60 atoms, and its images lie 10.0 Å apart. There, at one mean-value k-point, away from Γ, VASP relaxed 159 defect structures with PBEsol, and then, with r²SCAN, each defect's best at each charge that it held. A relaxation stops, often at its first step in the second functional, once it is predicted to gain under 4 meV more in the first or 8 meV in the second, and that gain is counted. One that runs out of steps may have up to 50 meV left. The size correction (after Kumagai and Oba) uses a static permittivity of 26 to 39 by axis.", "A limit is the Fermi level at which the first of these native defects costs nothing, and says nothing of whether a dopant dissolves or is shallow.", "The remaining notes are on the crystal's structure and ground state.", "With spin–orbit coupling a gap in r²SCAN is usually too narrow, so it needn't be nearer the real one than the gap without."], "values": {"host_band_gap_eV": 4.26, "p_type_limit_above_valence_band_eV": 1.85, "n_type_limit_below_conduction_band_eV": 1.86, "growth_for_these_limits": "the best for each doping"}, "structure": {"cell": {"a": 5.761, "c": 14.417}, "sites": [["Bi", "3a", 0, 0, 0], ["Bi", "3a", 0, 0, 0.4999], ["Zn", "3a", 0, 0, 0.2215], ["Zr", "3a", 0, 0, 0.7154], ["O", "9b", 0.0991, 0.3549, 0.7763], ["O", "9b", 0.0974, 0.7345, 0.2766]], "relaxed_in": "r²SCAN", "starting_structure": "a calculated one from the Alexandria database"}, "ground_state": {"method": "r²SCAN", "program": "our DFT code", "energy_above_hull_meV_per_atom": 74, "magnetic_order": "none"}, "notes_on_the_results": {"notes": ["Aligned by the mean electrostatic potential, HSE06's valence-band top lies 0.63 eV below r²SCAN's, and its conduction-band bottom 0.19 eV above r²SCAN's, whose gap is 3.45 eV with the supercell's settings. These values leave out spin–orbit coupling, which narrows the ground state's gap by 0.44 eV. HSE06 can make a gap this wide too narrow, and both limits too hopeful. In our tests the limits were up to 0.7 eV too hopeful in main-group oxides and nitrides, and the gaps fell shortest in salts, while those of titanates and a tantalate were about right. The chemical potentials are bounded by the crystal's competing phases, calculated in our DFT code with r²SCAN at 0 K, and by O₂ at 1000 K and 1 bar, with free energies from CODATA and the NIST-JANAF tables. Any lower form of its own formula is ignored. These energies put the crystal 74 meV per atom above its competing phases of other formulas, so it is taken as level with them, which narrows the chemical potentials' range or fixes them. No growth is in equilibrium with so unstable a crystal. Its own atoms' chemical potentials are on average 0.07 eV higher than those that are used, and one element's may be many times that, which could shift a limit either way.", "p-type limit: 1.85 eV, counted from the valence-band top into the gap. With the Fermi level there, Zr on Zn (2+) costs nothing. This is with chemical potentials, counted from the elements at 0 K, of −1.56 eV for Bi, −2.17 eV for Zn, −9.03 eV for Zr and −1.10 eV for O, in equilibrium with O₂ gas at 1000 K and 1 bar, solid Bi₂O₃ from the Materials Project, solid ZnO from the Materials Project and solid ZrO₂ from the Materials Project.", "In that growth, with the Fermi level at the valence-band top, the formation energies, in the order in which the donors would pin it, are −3.70 eV for Zr on Zn (2+), −1.46 eV for Bi on Zn (+), −3.97 eV for Bi on Zn (3+), −2.56 eV for Bi on Zn (2+, spin 1/2), −2.20 eV for the O vacancy (2+), −1.07 eV for Bi on Zr (+), −4.14 eV for Bi on O (5+), −0.82 eV for Zr on Bi (+), −2.88 eV for Zn on O (4+), −1.89 eV for interstitial Zr (4+), −0.45 eV for Zr on Zn (+, spin 1/2), −0.91 eV for interstitial Zn (2+), −1.55 eV for Bi on O (4+, spin 1/2), −1.47 eV for interstitial Bi (4+, spin 1/2), −1.31 eV for interstitial Bi (5+), −0.68 eV for interstitial Bi (3+), −0.22 eV for Zn on O (3+, spin 1/2), 0.67 eV for Bi on O (3+), 1.98 eV for O on Zr (4+), 1.49 eV for interstitial Zr (3+, spin 1/2), 2.11 eV for Zr on O (4+), 1.47 eV for Zn on O (2+), 0.74 eV for the O vacancy (+, spin 1/2), 3.38 eV for O on Zr (3+, spin 3/2), 4.92 eV for Zr on O (3+, spin 1/2), 3.32 eV for O on Zn (2+), 3.32 eV for Bi on O (2+, spin 1/2), 3.63 eV for O on Zr (2+), 2.37 eV for interstitial Zn (+, spin 1/2), 7.34 eV for Zr on O (2+), 4.38 eV for O on Zr (+, spin 1/2), 4.50 eV for Zn on O (+, spin 1/2), 4.52 eV for O on Zn (+, spin 1/2), 4.58 eV for O on Bi (+), 5.57 eV for Bi on O (+) and 10.81 eV for Zr on O (+, spin 1/2). Where a defect costs more at a greater charge, by these energies it never takes that charge with the Fermi level in the gap. For interstitial Zr (5+), a lower form of interstitial Bi (5+), a lower form of interstitial Bi (4+, spin 1/2), interstitial Bi (2+), a lower form of Zr on O (2+), a lower form of Zr on O (4+), Zr on O (6+), a lower form of Zr on O (3+, spin 1/2), Zr on O (5+) and a lower form of Bi on O (3+) there is only a rough estimate from PBEsol, by which each would pin the Fermi level later. Zr on Zn (2+) has 6 O at 2.04 to 2.19 Å, where Zn had 6 O at 2.04 to 2.29 Å.", "n-type limit: 1.86 eV, counted from the conduction-band bottom into the gap. With the Fermi level there, Zn on Zr (2−) costs nothing. This is with chemical potentials, counted from the elements at 0 K, of 0.00 eV for Bi, −1.13 eV for Zn, −6.95 eV for Zr and −2.14 eV for O, in equilibrium with elemental Bi, solid Bi₂O₃ from the Materials Project, solid ZnO from the Materials Project and solid ZrO₂ from the Materials Project.", "In that growth, with the Fermi level at the conduction-band bottom, the formation energies, in the order in which the acceptors would pin it, are −3.72 eV for Zn on Zr (2−), −6.09 eV for the Zr vacancy (4−), −4.38 eV for the Bi vacancy (3−), −7.97 eV for O on Zr (6−), −1.30 eV for Bi on Zr (−), −2.39 eV for the Zn vacancy (2−), −2.29 eV for interstitial O (2−), −5.33 eV for O on Bi (5−), −1.73 eV for Bi on Zr (2−, spin 1/2), −2.95 eV for O on Bi (4−, spin 1/2), −2.80 eV for O on Zr (4−), −0.64 eV for Zn on Bi (−), −1.53 eV for O on Zn (3−, spin 1/2), −1.44 eV for O on Bi (3−), −0.12 eV for O on Zr (3−, spin 1/2), 0.71 eV for O on Zn (2−), 2.03 eV for Zn on O (4−), 0.85 eV for interstitial O (−, spin 1/2), 2.62 eV for Zn on O (3−, spin 1/2), 2.78 eV for O on Zr (2−), 3.33 eV for Bi on O (2−, spin 1/2), 3.44 eV for Zn on O (2−), 3.83 eV for Bi on O (−), 4.95 eV for Zn on O (−, spin 1/2), 5.14 eV for O on Bi (−) and 5.63 eV for O on Zr (−, spin 1/2). For O on Zn (4−), a lower form of O on Bi (5−), a lower form of Zn on O (2−), a lower form of Zn on O (4−), Zn on O (5−), Zr on O (2−), Zr on O (4−), a lower form of Bi on O (−) and Bi on O (3−) there is only a rough estimate from PBEsol, by which each would pin the Fermi level later. Zn on Zr (2−) has 6 O at 2.01 to 2.34 Å, where Zr had 6 O at 2.03 to 2.20 Å.", "O on Zn (4+), O on Zn (3+), O on Bi (3+), O on Bi (2+) and O on Bi (2−) are left out, since each doesn't hold that charge here, and takes electrons from the valence band or from distant atoms. Whether a defect holds a charge was tested only in PBEsol or r²SCAN, so a state that is left out might be held with the Fermi level between r²SCAN's band edge and HSE06's. A hole or an electron in a wide orbital that is made of a band's own states is taken to move with that band's edge from r²SCAN to HSE06. The formation energies above include that change, which is 0.63 eV for O on Zn (+, spin 1/2) and 0.63 eV for O on Zr (3+, spin 3/2).", "The remaining notes are on the crystal's structure and ground state.", "Without spin–orbit coupling, a wide gap in r²SCAN of an oxide of Bi is typically within about 10% of the measured edge of absorption."]}, "run_times": {"this_property": ["Our DFT code, r²SCAN single point (10 atoms, 4×4×4 k-mesh): 6 s on 4 vCPUs (AMD EPYC).", "Our DFT code, HSE06 single point with band energies (10 atoms, 50 k-points, bands at 2 k-points): 28 s on 16 vCPUs (Intel Xeon).", "Our DFT code, r²SCAN single point with band energies (10 atoms, 5×5×5 k-mesh, bands at 4 k-points): 9 s on 4 vCPUs (AMD EPYC).", "Our DFT code, r²SCAN DFPT Γ-point phonons, permittivity and Born charges with their ground state (10 atoms, 4×4×4 k-mesh, further k-points of its own for the field's response): 21 s on 16 vCPUs (AMD EPYC).", "pydefect, finite-size charge corrections, 222 runs: 1 to 3 s each on 4 vCPUs, summing to 8.4 min.", "Its runs, timed or not, include those on the perfect crystal, and any on an element, but not those behind its hull of competing phases."]}}